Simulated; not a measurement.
{"film": "amorphous InGaZnO₄", "defect": "one H in an oxygen vacancy", "method": "Plane-wave PAW DFT in VASP 6.6.1, with the potentials In_d, Ga_d_GW, Zn, O and H, at 450 eV, in a periodic amorphous cell of about 72 metal atoms, made self-consistent at the one k-point (¼, ¼, ¼). Each run begins with a rough one in PBEsol, which in a charged cell gives a BRMIX warning, as it starts from neutral atoms. Every run is a single point at a structure that r²SCAN relaxed in our DFT code, in a cell that a learned potential had quenched. A defect's structure is a minimum from a search about one site. It needn't be the lowest there, nor its charge the stable one. The cell has one defect for about 100 O, and a uniform background cancels any charge. Its O are matched to the perfect film's by the least movement, which also names any vacant site, and a distance from the defect is from the nearest of that site and its H. r²SCAN and LAK are meta-GGAs, and HSE06 is a screened hybrid. A shift is a core electron's binding energy, as XPS sees it, less its element's mean in the perfect cell. An initial-state shift has no hole, and is that of the depth of r²SCAN's 1s level, for the metals too. A shift with the hole comes from the cost in total energy of taking an electron from one atom's O 1s, In 3d, Ga 2p or Zn 2p shell and out of the cell, while the valence electrons relax, without spin, and the atoms and the other core electrons are held. That cost less the 1s level's depth is set against its mean over eight O, or two atoms of that metal, drawn at random from the perfect cell, and the difference is added to the initial-state shift. A defect's cell is aligned with the perfect one on the levels of the half of the atoms that lie furthest from the defect. The atoms described are any hydroxyl's O, the nearest metal to any H on metal and, where electrons are trapped, the nearby metal or pair of metals whose spheres gain most s electrons in r²SCAN. Beside an H, those must also match the metals that hold the electrons in our DFT code. If that leaves no O or no metal, the most changed one is added, which is that within 4 Å whose 1s level the defect moves most, up or down. In, Ga and Zn count as bonded to O within 2.65, 2.35 and 2.5 Å, and to H within 2.45, 2.2 and 2.25, and H to O within 1.3. Sites with no such form, which can be most of them, give no value. Two sites that lead to one form count once, and a quantity is over those that have it in all its methods.", "film's_making": "The film is modelled by 8 cubic, periodic and stoichiometric cells of 168 atoms, with no surface and no hydrogen of their own. A learned potential cooled each from a melt, at 10 K/ps from 1,900 to 700 K, at no pressure. r²SCAN relaxed the cells to zero pressure, though a cube keeps a shear stress of about 1 GPa, and aged them: it put a vacancy (neutral, and +2) or a proton at each O, or a hydride beside each metal atom, relaxed, undid that and relaxed again, and kept any form that was over 0.04 eV lower with no O–O or metal–metal bond. A wider search can still find lower ones. A sputtered or ALD film isn't made so, and its structure may differ.", "known_errors": "An initial-state shift can have the wrong sign beside a defect: in our first 450 or so defects, r²SCAN's hole added 0.4 to 1.0 eV at a hydroxyl, and took 0.3 to 1.0 eV from a metal with trapped electrons, 0.2 ± 0.1 from a hydride's metal and 0.1 ± 0.2 from an O beside a vacancy. Beside a charged defect that was alone, with no free carriers, the shifts would be roughly 0.2 eV higher for each positive charge and lower for each negative one, which can be 100% of them, and that isn't added. The few drawn atoms leave the zero of the shifts with a hole unsure by about 0.04 eV, or 8% of a shift of 0.5 eV. In five defects' cells, a cutoff of 600 eV or four k-points moved r²SCAN's shifts by at most 0.01 eV, or 2% of their mean size. Between gases, such shifts were within about 5% of those of PySCF with all electrons, though each metal had only two or three gases. No larger cell was tried, and no second code has repeated a film.", "lab_check": "Against hydroxyls' measured O 1s shifts in eight crystalline hydroxides and oxyhydroxides, r²SCAN's were 14% (0.16 eV) off on average, mostly too small, which passes our bar of 25%. LAK's and HSE06's were 12% off. In amorphous InGaZnO₄, ZnGa₂O₄ and ZnAl₂O₄, seven separations of O 1s from a metal's line, less the same in that metal's own oxide, were 92% (0.23 eV) off in r²SCAN, which misses that bar, though the sources themselves scatter by 0.1 to 0.3 eV. The shifts of metal–metal bonds in GaSe and InSe had the right sign and were 33% too small, but are too few for a test. No shift at a vacancy or a hydride was checked.", "summary_of": "XPS shifts", "density_g/cm³": 5.84, "cells": 8, "the Ga 2p shift of a metal with a share of the trapped electrons at charge −1 (with two electrons trapped on metals), with the hole, in eV": {"values": 36, "how_many_of_those_are_of_a_form_that": {"leaves a lasting rearrangement of the film": 6, "lies over another that a wider search found at its site": 28, "is of a sort that in HSE06 is almost never as stable as charge +1, except in Ga-rich films with no In": 36, "is shallow in r²SCAN, and may ionise in a larger cell": 15, "relaxes to another structure in HSE06": 1}, "mean": {"r²SCAN": -0.57, "LAK": -0.61, "HSE06": -0.63}, "standard_deviation": {"r²SCAN": 0.27, "LAK": 0.28, "HSE06": 0.3}, "least": {"r²SCAN": -1.14, "LAK": -1.21, "HSE06": -1.24}, "most": {"r²SCAN": -0.01, "LAK": -0.04, "HSE06": -0.04}}, "the Ga 2p shift of the nearest metal to an H on metal at charge +1, with the hole, in eV": {"values": 22, "how_many_of_those_are_of_a_form_that": {"leaves a lasting rearrangement of the film": 4, "lies over another that a wider search found at its site": 3}, "mean": {"r²SCAN": 0.14, "LAK": 0.13, "HSE06": 0.14}, "standard_deviation": {"r²SCAN": 0.25, "LAK": 0.26, "HSE06": 0.27}, "least": {"r²SCAN": -0.32, "LAK": -0.31, "HSE06": -0.37}, "most": {"r²SCAN": 0.56, "LAK": 0.56, "HSE06": 0.59}, "mean_by_the_atom's_neighbours,_or_for_a_hydroxyl's_H_by_its_O's": {"3 O and 1 H (15 values)": {"r²SCAN": 0.1, "LAK": 0.08, "HSE06": 0.1}, "4 O and 1 H (7 values)": {"r²SCAN": 0.22, "LAK": 0.24, "HSE06": 0.23}}}, "the Ga 2p shift of the nearest metal to an H on metal at charge −1 (with two electrons trapped on metals), with the hole, in eV": {"values": 24, "how_many_of_those_are_of_a_form_that": {"leaves a lasting rearrangement of the film": 7, "lies over another that a wider search found at its site": 16, "is of a sort that in HSE06 is almost never as stable as charge +1, except in Ga-rich films with no In": 24, "is shallow in r²SCAN, and may ionise in a larger cell": 16, "relaxes to another structure in HSE06": 1}, "mean": {"r²SCAN": -0.18, "LAK": -0.2, "HSE06": -0.21}, "standard_deviation": {"r²SCAN": 0.21, "LAK": 0.22, "HSE06": 0.22}, "least": {"r²SCAN": -0.63, "LAK": -0.67, "HSE06": -0.67}, "most": {"r²SCAN": 0.22, "LAK": 0.26, "HSE06": 0.2}, "mean_by_the_atom's_neighbours,_or_for_a_hydroxyl's_H_by_its_O's": {"3 O and 1 H (13 values)": {"r²SCAN": -0.14, "LAK": -0.17, "HSE06": -0.18}, "4 O and 1 H (10 values)": {"r²SCAN": -0.21, "LAK": -0.21, "HSE06": -0.24}}}, "the In 3d shift of a metal with a share of the trapped electrons at charge −1 (with two electrons trapped on metals), with the hole, in eV": {"values": 50, "how_many_of_those_are_of_a_form_that": {"is shallow in r²SCAN, and may ionise in a larger cell": 31, "is of a sort that in HSE06 is almost never as stable as charge +1, except in Ga-rich films with no In": 50, "lies over another that a wider search found at its site": 30, "leaves a lasting rearrangement of the film": 9, "relaxes to another structure in HSE06": 3}, "mean": {"r²SCAN": -0.46, "LAK": -0.46}, "standard_deviation": {"r²SCAN": 0.32, "LAK": 0.33, "HSE06": 0.36}, "least": {"r²SCAN": -1.19, "LAK": -1.22, "HSE06": -1.3}, "most": {"r²SCAN": 0.39, "LAK": 0.44, "HSE06": 0.42}, "mean_by_the_atom's_neighbours,_or_for_a_hydroxyl's_H_by_its_O's": {"3 O (14 values)": {"r²SCAN": -0.36, "LAK": -0.37, "HSE06": -0.41}, "4 O (22 values)": {"r²SCAN": -0.54, "HSE06": -0.62}, "4 O and 1 H (4 values)": {"r²SCAN": -0.52, "LAK": -0.56, "HSE06": -0.6}, "5 O (8 values)": {"r²SCAN": -0.43, "LAK": -0.43, "HSE06": -0.5}}}, "the In 3d shift of the nearest metal to an H on metal at charge +1, with the hole, in eV": {"values": 9, "how_many_of_those_are_of_a_form_that": {"leaves a lasting rearrangement of the film": 2, "relaxes to another structure in HSE06": 1}, "mean": {"r²SCAN": 0.19, "LAK": 0.2, "HSE06": 0.19}, "standard_deviation": {"r²SCAN": 0.25, "LAK": 0.24, "HSE06": 0.28}, "least": {"r²SCAN": -0.06, "LAK": -0.05, "HSE06": -0.11}, "most": {"r²SCAN": 0.66, "LAK": 0.64, "HSE06": 0.74}, "mean_by_the_atom's_neighbours,_or_for_a_hydroxyl's_H_by_its_O's": {"4 O and 1 H (4 values)": {"r²SCAN": 0.36, "LAK": 0.35, "HSE06": 0.38}, "5 O and 1 H (4 values)": {"r²SCAN": 0.05, "LAK": 0.07, "HSE06": 0.02}}}, "the In 3d shift of the nearest metal to an H on metal at charge −1 (with two electrons trapped on metals), with the hole, in eV": {"values": 16, "how_many_of_those_are_of_a_form_that": {"is shallow in r²SCAN, and may ionise in a larger cell": 9, "lies over another that a wider search found at its site": 13, "is of a sort that in HSE06 is almost never as stable as charge +1, except in Ga-rich films with no In": 16, "leaves a lasting rearrangement of the film": 2}, "mean": {"r²SCAN": -0.18, "LAK": -0.18, "HSE06": -0.21}, "standard_deviation": {"r²SCAN": 0.27, "LAK": 0.28, "HSE06": 0.29}, "least": {"r²SCAN": -0.6, "LAK": -0.66, "HSE06": -0.67}, "most": {"r²SCAN": 0.34, "LAK": 0.34, "HSE06": 0.34}, "mean_by_the_atom's_neighbours,_or_for_a_hydroxyl's_H_by_its_O's": {"4 O and 1 H (7 values)": {"r²SCAN": -0.14, "LAK": -0.14, "HSE06": -0.17}, "5 O and 1 H (7 values)": {"r²SCAN": -0.27, "LAK": -0.27, "HSE06": -0.32}}}, "the O 1s shift of the most changed O within 4 Å at charge +1, with the hole, in eV": {"values": 48, "how_many_of_those_are_of_a_form_that": {"leaves a lasting rearrangement of the film": 10, "lies over another that a wider search found at its site": 4, "relaxes to another structure in HSE06": 2}, "mean": {"r²SCAN": 0.16, "LAK": 0.17, "HSE06": 0.17}, "standard_deviation": {"r²SCAN": 0.38, "LAK": 0.39, "HSE06": 0.39}, "least": {"r²SCAN": -0.49, "LAK": -0.49, "HSE06": -0.51}, "most": {"r²SCAN": 0.97, "LAK": 1.0, "HSE06": 1.02}, "mean_by_the_atom's_neighbours,_or_for_a_hydroxyl's_H_by_its_O's": {"GaZn2 (3 values)": {"r²SCAN": 0.33, "LAK": 0.35, "HSE06": 0.32}, "In2Ga (3 values)": {"r²SCAN": -0.09, "LAK": -0.07, "HSE06": -0.07}, "In2GaZn (7 values)": {"r²SCAN": 0.1, "LAK": 0.1, "HSE06": 0.12}, "In2Zn2 (3 values)": {"r²SCAN": -0.03, "LAK": -0.05, "HSE06": -0.05}, "In3Zn (4 values)": {"r²SCAN": -0.06, "LAK": -0.05, "HSE06": -0.04}, "InGa2 (5 values)": {"r²SCAN": 0.46, "LAK": 0.48, "HSE06": 0.49}, "InGa2Zn (3 values)": {"r²SCAN": 0.78, "LAK": 0.79, "HSE06": 0.81}, "InGaZn (4 values)": {"r²SCAN": 0.07, "LAK": 0.09, "HSE06": 0.07}, "InGaZn2 (4 values)": {"r²SCAN": 0.49, "LAK": 0.5, "HSE06": 0.5}, "InZn3 (3 values)": {"r²SCAN": 0.12, "LAK": 0.1, "HSE06": 0.11}}}, "the O 1s shift of the most changed O within 4 Å at charge −1 (with two electrons trapped on metals), with the hole, in eV": {"values": 66, "how_many_of_those_are_of_a_form_that": {"leaves a lasting rearrangement of the film": 13, "lies over another that a wider search found at its site": 44, "is of a sort that in HSE06 is almost never as stable as charge +1, except in Ga-rich films with no In": 66, "is shallow in r²SCAN, and may ionise in a larger cell": 36, "relaxes to another structure in HSE06": 2}, "mean": {"r²SCAN": -0.38, "LAK": -0.4, "HSE06": -0.41}, "standard_deviation": {"r²SCAN": 0.46, "LAK": 0.48, "HSE06": 0.49}, "least": {"r²SCAN": -1.25, "LAK": -1.32, "HSE06": -1.33}, "most": {"r²SCAN": 0.9, "LAK": 0.9, "HSE06": 0.93}, "mean_by_the_atom's_neighbours,_or_for_a_hydroxyl's_H_by_its_O's": {"Ga2Zn (6 values)": {"r²SCAN": -0.21, "LAK": -0.22, "HSE06": -0.24}, "GaZn2 (5 values)": {"r²SCAN": -0.6, "LAK": -0.63, "HSE06": -0.68}, "In2Ga (9 values)": {"r²SCAN": -0.28, "LAK": -0.28, "HSE06": -0.28}, "In2GaZn (7 values)": {"r²SCAN": 0.17, "LAK": 0.15, "HSE06": 0.18}, "In2Zn2 (4 values)": {"r²SCAN": -0.49, "LAK": -0.51, "HSE06": -0.52}, "InGaZn (7 values)": {"r²SCAN": -0.37, "LAK": -0.37, "HSE06": -0.4}, "InGaZn2 (5 values)": {"r²SCAN": 0.06, "LAK": 0.04, "HSE06": 0.04}, "InZn3 (6 values)": {"r²SCAN": -0.81, "LAK": -0.87, "HSE06": -0.87}}}, "the Zn 2p shift of a metal with a share of the trapped electrons at charge −1 (with two electrons trapped on metals), with the hole, in eV": {"values": 27, "how_many_of_those_are_of_a_form_that": {"leaves a lasting rearrangement of the film": 7, "lies over another that a wider search found at its site": 17, "is of a sort that in HSE06 is almost never as stable as charge +1, except in Ga-rich films with no In": 27, "is shallow in r²SCAN, and may ionise in a larger cell": 13}, "mean": {"r²SCAN": -0.07, "LAK": -0.12, "HSE06": -0.13}, "standard_deviation": {"r²SCAN": 0.32, "LAK": 0.35, "HSE06": 0.33}, "least": {"r²SCAN": -0.54, "LAK": -0.65, "HSE06": -0.58}, "most": {"LAK": 0.5, "HSE06": 0.47}, "mean_by_the_atom's_neighbours,_or_for_a_hydroxyl's_H_by_its_O's": {"2 O and 1 H (5 values)": {"r²SCAN": 0.23, "LAK": 0.17, "HSE06": 0.16}, "3 O (15 values)": {"r²SCAN": -0.15, "LAK": -0.21, "HSE06": -0.2}, "4 O (5 values)": {"r²SCAN": -0.29, "LAK": -0.33, "HSE06": -0.36}}}, "the Zn 2p shift of the nearest metal to an H on metal at charge +1, with the hole, in eV": {"values": 17, "how_many_of_those_are_of_a_form_that": {"leaves a lasting rearrangement of the film": 4, "lies over another that a wider search found at its site": 1, "relaxes to another structure in HSE06": 1}, "mean": {"r²SCAN": 0.35, "LAK": 0.34, "HSE06": 0.36}, "standard_deviation": {"r²SCAN": 0.35, "LAK": 0.35, "HSE06": 0.37}, "least": {"r²SCAN": -0.23, "LAK": -0.23, "HSE06": -0.24}, "most": {"r²SCAN": 1.11, "LAK": 1.12, "HSE06": 1.17}, "mean_by_the_atom's_neighbours,_or_for_a_hydroxyl's_H_by_its_O's": {"3 O and 1 H (12 values)": {"r²SCAN": 0.36, "LAK": 0.35, "HSE06": 0.37}, "4 O and 1 H (4 values)": {"r²SCAN": 0.13, "LAK": 0.13, "HSE06": 0.12}}}, "the Zn 2p shift of the nearest metal to an H on metal at charge −1 (with two electrons trapped on metals), with the hole, in eV": {"values": 24, "how_many_of_those_are_of_a_form_that": {"is shallow in r²SCAN, and may ionise in a larger cell": 10, "is of a sort that in HSE06 is almost never as stable as charge +1, except in Ga-rich films with no In": 24, "lies over another that a wider search found at its site": 14, "leaves a lasting rearrangement of the film": 4}, "mean": {"r²SCAN": 0.03, "LAK": 0.01, "HSE06": 0.01}, "standard_deviation": {"r²SCAN": 0.24, "LAK": 0.25, "HSE06": 0.25}, "least": {"r²SCAN": -0.51, "LAK": -0.56, "HSE06": -0.55}, "mean_by_the_atom's_neighbours,_or_for_a_hydroxyl's_H_by_its_O's": {"3 O and 1 H (16 values)": {"r²SCAN": 0.1, "LAK": 0.07, "HSE06": 0.09}, "4 O and 1 H (7 values)": {"r²SCAN": -0.12, "LAK": -0.14, "HSE06": -0.15}}}, "the change from the perfect film in the mean initial-state shift of the O within 4 Å of the defect at charge +1, in eV": {"values": 48, "how_many_of_those_are_of_a_form_that": {"leaves a lasting rearrangement of the film": 10, "lies over another that a wider search found at its site": 4, "relaxes to another structure in HSE06": 2}, "mean": {"r²SCAN": 0.11}, "standard_deviation": {"r²SCAN": 0.08}, "least": {"r²SCAN": -0.05}, "most": {"r²SCAN": 0.26}}, "the change from the perfect film in the mean initial-state shift of the O within 4 Å of the defect at charge −1 (with two electrons trapped on metals), in eV": {"values": 66, "how_many_of_those_are_of_a_form_that": {"leaves a lasting rearrangement of the film": 13, "lies over another that a wider search found at its site": 44, "is of a sort that in HSE06 is almost never as stable as charge +1, except in Ga-rich films with no In": 66, "is shallow in r²SCAN, and may ionise in a larger cell": 36, "relaxes to another structure in HSE06": 2}, "mean": {"r²SCAN": -0.06}, "standard_deviation": {"r²SCAN": 0.09}, "least": {"r²SCAN": -0.29}, "most": {"r²SCAN": 0.15}}, "the change from the perfect film in the number of the cell's O with an initial-state shift of over +0.8 eV at charge +1": {"values": 48, "how_many_of_those_are_of_a_form_that": {"leaves a lasting rearrangement of the film": 10, "lies over another that a wider search found at its site": 4, "relaxes to another structure in HSE06": 2}, "mean": {"r²SCAN": 0.65}, "standard_deviation": {"r²SCAN": 0.91}, "least": {"r²SCAN": -1.0}, "most": {"r²SCAN": 3.0}}, "the change from the perfect film in the number of the cell's O with an initial-state shift of over +0.8 eV at charge −1 (with two electrons trapped on metals)": {"values": 66, "how_many_of_those_are_of_a_form_that": {"leaves a lasting rearrangement of the film": 13, "lies over another that a wider search found at its site": 44, "is of a sort that in HSE06 is almost never as stable as charge +1, except in Ga-rich films with no In": 66, "is shallow in r²SCAN, and may ionise in a larger cell": 36, "relaxes to another structure in HSE06": 2}, "mean": {"r²SCAN": 0.06}, "standard_deviation": {"r²SCAN": 0.89}, "least": {"r²SCAN": -2.0}, "most": {"r²SCAN": 3.0}}}